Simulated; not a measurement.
{"material": "Au(111) on LaScO₃(010) (orthorhombic perovskite structure)", "family": "metal films on oxides and halides", "design": {"metal": "Au(111)", "substrate": "LaScO3(010)"}, "interface": "Au(111) on LaScO₃(010) (orthorhombic perovskite structure)", "metal_structure": "fcc", "model": "A clean film on a clean face, at 0 K. It is strained to a common cell with at least six of its atoms to a layer, and never to a smaller one or a multiple of that, even where the two lattices match, so it usually meets the face at many different sites. The work of adhesion is the work to part them, or twice the metal's surface energy if that is less. The contact angle follows from it by the Young–Dupré equation.", "method": "r²SCAN+rVV10 with PAW at 450 eV, in the DFT code. The learned potential PET-MAD searched for the face's reconstruction and the film's placing, and DFT relaxed the lowest that it found, with the ceramic's lower half held and the film's outer layers rigid. There is no dipole correction. The ceramic's surface energy is that of the lowest reconstruction that PET-MAD found in short searches of the face's smallest cell and of larger ones, by r²SCAN+rVV10, with its own PAW datasets and a smooth cutoff centred on 540 eV. It was relaxed on the slab's top, and the underside's share was taken off, so that the value is for a slab with it on both faces. A longer search might lower it. Each material's crystal, the ceramic's surface energy, the metal's and an insulator's band edges were calculated once beforehand, and aren't among this design's timed runs. The crystals and edges are from the DFT code, and a surface energy whose method isn't given above is from the DFT code.", "check_against_measurements": {"summary": "The work of adhesion was compared with published wetting, mostly read at second hand (Harding 1970, Ogino 1973, Li 1992, Gladkikh 2015, and others). Nearly all is of liquid drops, whose works were divided by 0.78, the median ratio of the liquids' measured tensions to the calculated surface energies. On 46 pairs, changes were 0.73 J/m² off, against 0.84 for predicting none, but changes of substrate alone were no better than predicting none, and Fe, Co and Ni on silica came out about 1 J/m² too low. So the least change is supported only for a change of metal. A single contact angle, fitted to all pairs, does better, at 0.60. Pairs that reacted in the laboratory were left out, though some are allowed here, such as Ti on MgO. The angle was not scored, and the height and the barrier are unchecked. Three pairs that were found later, on Y₂O₃ and BaTiO₃, were missed by 0.4 to 0.6 J/m², and leave those figures nearly as they are. Only 16 of the listed crystals were compared, so the rest are unchecked, as are films of Sb, Bi and compounds.", "properties": {"work of adhesion": {"bar": "missed, with an error in a change of 0.73 J/m² where at most 0.45 was allowed, and 73% of signs right where 80% were needed", "least_change_taken_as_resolved": "0.8 J/m²"}}, "failed": {"a work of adhesion's change between two substrates": "an error in a change of 0.68 J/m², against a bar of 0.45 and 0.60 for predicting no change"}}, "warnings": ["This face is polar, so half of its outermost plane was moved to the slab's other side. A real one may be compensated otherwise."], "caution": "Some of these results are doubtful; see the notes after them.", "work_of_adhesion_J_per_m2": null, "work_to_part_J_per_m2": null, "work_to_part_before_sides_relax_J_per_m2": null, "work_to_part_by_PET_MAD_J_per_m2": null, "given_back_as_sides_relax_J_per_m2": null, "contact_angle_degrees": null, "metal_surface_energy_J_per_m2": 1.22, "ceramic_surface_energy_mean_of_both_faces_J_per_m2": 1.75, "first_layer_above_highest_ceramic_atom_angstrom": null, "first_layer_to_nearest_ceramic_atom": null, "in_the_top_angstrom_of_a_cell_of_the_bare_face": "1 Sc and 2 O, for the reconstruction under the film", "area_angstrom2": 98.2, "film_principal_strains": [0.0227, -0.0584], "angle_as_laid_between_film_shortest_in_plane_bond_and_face_shortest_repeat_degrees": 0.0, "k_mesh": [5, 2, 1], "electron_barrier_with_HSE06_edges_eV": null, "ceramic_HSE06_gap_on_its_mesh_eV": 5.86, "barrier_range_over_the_middle_atoms_eV": null, "barrier_definition": "The bulk's HSE06 conduction edge, lined up on the electrostatic potential at the slab's middle atoms, less the slab's r²SCAN+rVV10 Fermi level. The range is the span of those atoms' line-ups. That span is between single sites of a thin, relaxed slab, and isn't the mean's error. In 173 test designs the innermost atoms alone moved the mean by at most about 0.25 eV.", "bulk_HSE06_and_r2SCAN_edges_seconds_on_16_CPUs": 309, "crystals": ["LaScO₃ is indexed in Pnma, with a = 5.776 Å, b = 8.071 Å, c = 5.665 Å, as DFT relaxed it. It started from the Crystallography Open Database's entry 1532823, which PET-MAD relaxed first."], "structure_relaxed_by_PET_MAD": {"cell_angstrom": [[5.665, 0.0, 0.0], [0.0, 17.327, 0.0], [0.0, 0.0, 36.911]], "elements": ["Sc", "Sc", "Sc", "O", "O", "O", "O", "O", "O", "La", "La", "La", "La", "La", "La", "O", "O", "O", "O", "O", "O", "O", "O", "O", "O", "O", "O", "Sc", "Sc", "Sc", "Sc", "Sc", "Sc", "O", "O", "O", "O", "O", "O", "La", "La", "La", "La", "La", "La", "O", "O", "O", "O", "O", "O", "O", "O", "O", "O", "O", "O", "Sc", "Sc", "Sc", "Sc", "Sc", "Sc", "O", "O", "O", "O", "O", "O", "La", "La", "La", "La", "La", "La", "O", "O", "O", "O", "O", "O", "O", "O", "O", "O", "O", "O", "Sc", "Sc", "Sc", "Sc", "Sc", "Sc", "O", "O", "O", "O", "O", "O", "La", "La", "La", "La", "La", "La", "O", "O", "O", "O", "O", "O", "O", "O", "O", "O", "O", "O", "Sc", "Sc", "Sc", "Au", "Au", "Au", "Au", "Au", "Au", "Au", "Au", "Au", "Au", "Au", "Au", "Au", "Au", "Au", "Au", "Au", "Au", "Au", "Au", "Au", "Au", "Au", "Au", "Au", "Au", "Au", "Au", "Au", "Au", "Au", "Au", "Au", "Au", "Au", "Au", "Au", "Au", "Au", "Au", "Au", "Au", "Au", "Au", "Au", "Au", "Au", "Au", "Au", "Au", "Au", "Au", "Au", "Au", "Au", "Au"], "positions_angstrom": [[2.74, 2.979, 5.5], [2.74, 8.755, 5.5], [2.74, 14.53, 5.5], [1.393, 1.767, 5.837], [1.393, 7.543, 5.837], [1.393, 13.319, 5.837], [1.782, 4.508, 5.894], [1.782, 10.283, 5.894], [1.782, 16.059, 5.894], [2.696, 0.258, 7.429], [2.696, 6.034, 7.429], [2.696, 11.81, 7.429], [0.179, 3.242, 7.424], [0.179, 9.017, 7.424], [0.179, 14.793, 7.424], [3.546, 2.675, 7.278], [3.546, 8.45, 7.278], [3.546, 14.226, 7.278], [4.959, 5.476, 7.501], [4.959, 11.252, 7.501], [4.959, 17.028, 7.501], [1.659, 4.567, 9.017], [1.659, 10.343, 9.017], [1.659, 16.119, 9.017], [1.191, 1.709, 8.992], [1.191, 7.485, 8.992], [1.191, 13.261, 8.992], [2.867, 2.889, 9.463], [2.867, 8.665, 9.463], [2.867, 14.441, 9.463], [5.61, 0.015, 9.402], [5.61, 5.791, 9.402], [5.61, 11.566, 9.402], [3.99, 1.208, 9.883], [3.99, 6.984, 9.883], [3.99, 12.759, 9.883], [4.49, 4.072, 9.923], [4.49, 9.847, 9.923], [4.49, 15.623, 9.923], [2.88, 5.53, 11.47], [2.88, 11.305, 11.47], [2.88, 17.081, 11.47], [5.61, 2.636, 11.471], [5.61, 8.411, 11.471], [5.61, 14.187, 11.471], [2.289, 3.058, 11.447], [2.289, 8.834, 11.447], [2.289, 14.61, 11.447], [0.55, 0.185, 11.461], [0.55, 5.961, 11.461], [0.55, 11.737, 11.461], [4.507, 4.068, 13.063], [4.507, 9.844, 13.063], [4.507, 15.619, 13.063], [3.99, 1.18, 13.063], [3.99, 6.956, 13.063], [3.99, 12.732, 13.063], [0.0, 0.0, 13.481], [0.0, 5.776, 13.481], [0.0, 11.552, 13.481], [2.832, 2.888, 13.481], [2.832, 8.664, 13.481], [2.832, 14.439, 13.481], [1.13, 1.737, 13.864], [1.128, 7.513, 13.862], [1.128, 13.29, 13.86], [1.705, 4.626, 13.844], [1.706, 10.403, 13.842], [1.705, 16.179, 13.842], [2.777, 0.252, 15.514], [2.779, 6.026, 15.517], [2.779, 11.802, 15.514], [0.047, 3.132, 15.526], [0.044, 8.909, 15.525], [0.043, 14.687, 15.522], [3.394, 2.675, 15.483], [3.392, 8.447, 15.48], [3.392, 14.228, 15.477], [5.111, 5.572, 15.501], [5.109, 11.351, 15.494], [5.109, 17.133, 15.498], [1.643, 4.558, 16.98], [1.638, 10.335, 16.973], [1.636, 16.113, 16.973], [1.176, 1.646, 17.026], [1.172, 7.422, 17.022], [1.17, 13.199, 17.014], [2.783, 2.866, 17.58], [2.779, 8.644, 17.576], [2.778, 14.42, 17.567], [0.032, 17.314, 17.536], [0.039, 5.759, 17.539], [0.034, 11.539, 17.533], [4.012, 1.155, 17.972], [4.012, 6.928, 17.97], [4.008, 12.707, 17.954], [4.517, 4.064, 17.945], [4.513, 9.84, 17.923], [4.509, 15.62, 17.925], [3.018, 5.403, 19.629], [3.003, 11.198, 19.619], [2.998, 16.962, 19.619], [5.514, 2.606, 19.609], [5.511, 8.392, 19.583], [5.506, 14.17, 19.584], [2.127, 3.176, 19.442], [2.117, 8.961, 19.432], [2.115, 14.733, 19.419], [0.715, 0.209, 19.676], [0.737, 5.988, 19.667], [0.722, 11.77, 19.654], [4.612, 4.159, 21.034], [4.589, 9.945, 20.994], [4.576, 15.717, 21.004], [4.22, 1.131, 21.084], [4.242, 6.898, 21.069], [4.228, 12.69, 21.05], [5.565, 17.225, 21.53], [5.594, 5.685, 21.519], [5.568, 11.461, 21.507], [5.106, 3.857, 24.022], [7.945, 3.894, 23.946], [6.758, 6.372, 24.078], [5.541, 8.835, 23.987], [9.559, 6.365, 24.048], [8.361, 8.843, 24.051], [7.172, 11.312, 23.981], [5.947, 13.775, 23.956], [9.972, 11.304, 24.174], [8.757, 13.78, 24.002], [7.524, 16.26, 23.919], [6.382, 1.428, 23.978], [10.346, 16.209, 24.159], [9.187, 1.4, 23.922], [4.942, 2.222, 26.518], [7.785, 2.23, 26.51], [6.553, 4.688, 26.558], [5.348, 7.176, 26.559], [9.384, 4.694, 26.53], [8.18, 7.174, 26.572], [6.965, 9.656, 26.556], [5.773, 12.143, 26.57], [9.802, 9.645, 26.572], [8.584, 12.136, 26.581], [7.375, 14.616, 26.525], [6.172, 17.09, 26.557], [10.205, 14.597, 26.566], [8.987, 17.09, 26.549], [4.807, 0.569, 29.044], [7.639, 0.569, 29.044], [6.426, 3.044, 29.044], [5.212, 5.52, 29.044], [9.258, 3.044, 29.044], [8.044, 5.52, 29.044], [6.83, 7.995, 29.044], [5.616, 10.47, 29.044], [9.662, 7.995, 29.044], [8.449, 10.47, 29.044], [7.235, 12.945, 29.044], [6.021, 15.421, 29.044], [10.067, 12.945, 29.044], [8.853, 15.421, 29.044], [5.077, 3.869, 31.412], [7.909, 3.869, 31.412], [6.695, 6.344, 31.412], [5.481, 8.82, 31.412], [9.528, 6.344, 31.412], [8.314, 8.82, 31.412], [7.1, 11.295, 31.412], [5.886, 13.77, 31.412], [9.932, 11.295, 31.412], [8.718, 13.77, 31.412], [7.504, 16.246, 31.412], [6.291, 1.394, 31.412], [10.337, 16.246, 31.412], [9.123, 1.394, 31.412]]}, "structure_relaxed_by_DFT": {"cell_angstrom": [[5.665, 0.0, 0.0], [0.0, 17.327, 0.0], [0.0, 0.0, 36.911]], "elements": ["Sc", "Sc", "Sc", "O", "O", "O", "O", "O", "O", "La", "La", "La", "La", "La", "La", "O", "O", "O", "O", "O", "O", "O", "O", "O", "O", "O", "O", "Sc", "Sc", "Sc", "Sc", "Sc", "Sc", "O", "O", "O", "O", "O", "O", "La", "La", "La", "La", "La", "La", "O", "O", "O", "O", "O", "O", "O", "O", "O", "O", "O", "O", "Sc", "Sc", "Sc", "Sc", "Sc", "Sc", "O", "O", "O", "O", "O", "O", "La", "La", "La", "La", "La", "La", "O", "O", "O", "O", "O", "O", "O", "O", "O", "O", "O", "O", "Sc", "Sc", "Sc", "Sc", "Sc", "Sc", "O", "O", "O", "O", "O", "O", "La", "La", "La", "La", "La", "La", "O", "O", "O", "O", "O", "O", "O", "O", "O", "O", "O", "O", "Sc", "Sc", "Sc", "Au", "Au", "Au", "Au", "Au", "Au", "Au", "Au", "Au", "Au", "Au", "Au", "Au", "Au", "Au", "Au", "Au", "Au", "Au", "Au", "Au", "Au", "Au", "Au", "Au", "Au", "Au", "Au", "Au", "Au", "Au", "Au", "Au", "Au", "Au", "Au", "Au", "Au", "Au", "Au", "Au", "Au", "Au", "Au", "Au", "Au", "Au", "Au", "Au", "Au", "Au", "Au", "Au", "Au", "Au", "Au"], "positions_angstrom": [[2.74, 2.979, 5.5], [2.74, 8.755, 5.5], [2.74, 14.53, 5.5], [1.393, 1.767, 5.837], [1.393, 7.543, 5.837], [1.393, 13.319, 5.837], [1.782, 4.508, 5.894], [1.782, 10.283, 5.894], [1.782, 16.059, 5.894], [2.696, 0.258, 7.429], [2.696, 6.034, 7.429], [2.696, 11.81, 7.429], [0.179, 3.242, 7.424], [0.179, 9.017, 7.424], [0.179, 14.793, 7.424], [3.546, 2.675, 7.278], [3.546, 8.45, 7.278], [3.546, 14.226, 7.278], [4.959, 5.476, 7.501], [4.959, 11.252, 7.501], [4.959, 17.028, 7.501], [1.659, 4.567, 9.017], [1.659, 10.343, 9.017], [1.659, 16.119, 9.017], [1.191, 1.709, 8.992], [1.191, 7.485, 8.992], [1.191, 13.261, 8.992], [2.867, 2.889, 9.463], [2.867, 8.665, 9.463], [2.867, 14.441, 9.463], [5.61, 0.015, 9.402], [5.61, 5.791, 9.402], [5.61, 11.566, 9.402], [3.99, 1.208, 9.883], [3.99, 6.984, 9.883], [3.99, 12.759, 9.883], [4.49, 4.072, 9.923], [4.49, 9.847, 9.923], [4.49, 15.623, 9.923], [2.88, 5.53, 11.47], [2.88, 11.305, 11.47], [2.88, 17.081, 11.47], [5.61, 2.636, 11.471], [5.61, 8.411, 11.471], [5.61, 14.187, 11.471], [2.289, 3.058, 11.447], [2.289, 8.834, 11.447], [2.289, 14.61, 11.447], [0.55, 0.185, 11.461], [0.55, 5.961, 11.461], [0.55, 11.737, 11.461], [4.507, 4.068, 13.063], [4.507, 9.844, 13.063], [4.507, 15.619, 13.063], [3.99, 1.18, 13.063], [3.99, 6.956, 13.063], [3.99, 12.732, 13.063], [0.0, 0.0, 13.481], [0.0, 5.776, 13.481], [0.0, 11.552, 13.481], [2.832, 2.888, 13.481], [2.832, 8.664, 13.481], [2.832, 14.439, 13.481], [1.164, 1.706, 13.903], [1.161, 7.477, 13.904], [1.159, 13.254, 13.9], [1.668, 4.59, 13.89], [1.673, 10.363, 13.89], [1.675, 16.145, 13.885], [2.786, 0.25, 15.477], [2.772, 6.011, 15.487], [2.776, 11.789, 15.486], [0.064, 3.134, 15.483], [0.05, 8.898, 15.495], [0.051, 14.681, 15.479], [3.393, 2.715, 15.501], [3.385, 8.454, 15.516], [3.384, 14.24, 15.494], [5.115, 5.6, 15.528], [5.12, 11.356, 15.515], [5.125, 17.156, 15.5], [1.654, 4.57, 17.043], [1.678, 10.364, 17.064], [1.675, 16.134, 17.03], [1.173, 1.688, 17.087], [1.155, 7.442, 17.085], [1.143, 13.232, 17.083], [2.816, 2.873, 17.545], [2.787, 8.615, 17.569], [2.796, 14.4, 17.529], [0.043, 17.321, 17.475], [0.039, 5.766, 17.515], [0.016, 11.529, 17.502], [4.037, 1.172, 17.939], [4.018, 6.924, 18.055], [4.001, 12.699, 17.943], [4.501, 4.092, 17.988], [4.503, 9.828, 17.963], [4.505, 15.627, 17.903], [3.04, 5.381, 19.629], [2.948, 11.169, 19.509], [3.013, 16.954, 19.492], [5.624, 2.619, 19.495], [5.537, 8.377, 19.588], [5.579, 14.198, 19.483], [2.196, 3.169, 19.476], [2.103, 8.932, 19.466], [2.162, 14.72, 19.449], [0.7, 0.18, 19.581], [0.71, 5.899, 19.67], [0.658, 11.779, 19.634], [4.646, 4.026, 21.186], [4.541, 9.95, 20.998], [4.579, 15.723, 20.992], [4.284, 1.179, 21.032], [4.285, 6.819, 21.275], [4.139, 12.773, 21.055], [5.668, 17.206, 21.41], [5.722, 5.574, 21.511], [5.536, 11.481, 21.43], [4.461, 3.612, 23.421], [7.342, 3.914, 23.553], [6.939, 6.651, 23.768], [5.615, 9.135, 23.616], [9.71, 6.697, 23.622], [8.429, 9.152, 23.594], [7.177, 11.553, 23.712], [5.899, 13.935, 23.597], [9.918, 11.657, 23.934], [8.456, 13.851, 22.391], [7.429, 16.19, 23.502], [6.218, 1.389, 23.864], [10.136, 16.321, 23.84], [8.406, 1.382, 22.444], [4.752, 2.354, 26.031], [7.645, 2.376, 26.151], [6.416, 4.821, 26.112], [5.312, 7.311, 26.11], [9.257, 4.812, 25.814], [8.183, 7.299, 26.194], [6.936, 9.781, 26.144], [5.74, 12.297, 26.194], [9.759, 9.783, 26.133], [8.526, 12.294, 26.223], [7.293, 14.757, 26.079], [5.991, 17.179, 26.175], [10.083, 14.696, 26.101], [8.814, 17.218, 26.11], [4.716, 0.676, 28.557], [7.548, 0.676, 28.557], [6.335, 3.151, 28.557], [5.121, 5.626, 28.557], [9.167, 3.151, 28.557], [7.953, 5.626, 28.557], [6.739, 8.102, 28.557], [5.526, 10.577, 28.557], [9.572, 8.102, 28.557], [8.358, 10.577, 28.557], [7.144, 13.052, 28.557], [5.93, 15.528, 28.557], [9.976, 13.052, 28.557], [8.762, 15.528, 28.557], [4.986, 3.976, 30.925], [7.818, 3.976, 30.925], [6.604, 6.451, 30.925], [5.391, 8.927, 30.925], [9.437, 6.451, 30.925], [8.223, 8.927, 30.925], [7.009, 11.402, 30.925], [5.795, 13.877, 30.925], [9.841, 11.402, 30.925], [8.628, 13.877, 30.925], [7.414, 16.353, 30.925], [6.2, 1.501, 30.925], [10.246, 16.353, 30.925], [9.032, 1.501, 30.925]]}, "notes_on_the_results": {"warnings": ["The first layer has been pulled out of shape. For 2 of its 14 Au, the nearest atom of the film's other layers is 3.91 to 3.97 Å away, against 2.85 Å as it was laid. Parting the film just behind that layer wasn't calculated.", "The film wasn't laid on the reconstruction whose surface energy is given, but on a costlier one. On the lower one its height, its structure and any barrier could differ a good deal."], "why_null": "Values of work_of_adhesion_J_per_m2, work_to_part_J_per_m2, work_to_part_before_sides_relax_J_per_m2, work_to_part_by_PET_MAD_J_per_m2, given_back_as_sides_relax_J_per_m2, contact_angle_degrees, electron_barrier_with_HSE06_edges_eV, barrier_range_over_the_middle_atoms_eV, first_layer_above_highest_ceramic_atom_angstrom and first_layer_to_nearest_ceramic_atom that aren't known to be sound are left out."}, "run_times": ["search of a film's placings with PET-MAD (176 atoms): 122 s on 16 vCPUs (AMD EPYC).", "r²SCAN+rVV10 relaxation of a slab, 7 runs (56 to 176 atoms): 84 to 5,207 s each on 16 vCPUs (AMD EPYC, Intel Xeon).", "r²SCAN+rVV10 levels of a slab (176 atoms): 483 s on 16 vCPUs (AMD EPYC)."]}